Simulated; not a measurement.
{"formula": "NaAlBr4", "space_group": "Pnma", "property": "refractive index and optical absorption", "method": {"name": "r²SCAN+rVV10 by independent particles, moved to HSE06's gap, without excitons, local fields, phonons or spin–orbit coupling", "program": "dft", "known_error": "In our tests on 54 crystals with direct gaps over 1.2 eV, it missed the refractive index measured below the gap by 3% on average, while Abbe numbers were about a quarter too high, and absorption near the edge was often only half the measured."}, "notes": ["The onsets rest on HSE06's gap, which is too narrow in such halides, and leave out excitons, which lower a real edge and so take back part of that error. In our tests on five, that gap lay from 1.5 eV under the measured edge of absorption to 0.3 above it.", "The remaining notes are on the crystal's structure and ground state.", "The gap of a halide in r²SCAN+rVV10 is typically 25 to 35% too narrow, by our tests."], "values": {"refractive_index_at_long_wavelengths": 1.73, "electronic_permittivity": 2.98, "refractive_index_at_589_nm": 1.76, "refractive_index_at_589_nm_by_polarisation": {"along a": 1.76, "along b": 1.75, "along c": 1.75}, "birefringence_at_long_wavelengths": 0.008, "birefringence_at_589_nm": 0.008, "abbe_number": 37, "onset_of_direct_absorption_at_1_per_μm_eV": 5.73, "onset_above_band_gap_eV": 0.22, "onset_of_direct_absorption_at_10_per_μm_eV": 6.54, "direct_absorption_at_589_nm_per_μm": 0, "efficiency_of_an_ideal_solar_cell_0.5_μm_thick_by_direct_absorption_percent": 0.0}, "structure": {"cell": {"a": 13.685, "b": 7.378, "c": 7.338}, "sites": [["Na", "4c", 0.1535, 0.25, 0.0488], ["Al", "4c", 0.3993, 0.25, 0.298], ["Br", "4c", 0.0361, 0.25, 0.3818], ["Br", "4c", 0.4466, 0.25, 0.6007], ["Br", "8d", 0.1991, 0.5014, 0.7348]], "relaxed_in": "r²SCAN+rVV10", "starting_structure": "a calculated one from the Materials Project"}, "ground_state": {"method": "r²SCAN+rVV10", "program": "dft", "energy_above_hull_meV_per_atom": 0, "magnetic_order": "none"}, "notes_on_the_results": {"notes": ["Every transition is moved up by 0.62 eV, which makes the least direct gap 5.51 eV, as in HSE06. That is also its band gap.", "The transition across r²SCAN+rVV10's least direct gap, at Γ, is forbidden or nearly so: its Kane energy 2|p|²/m is under 0.01 eV. The first transition at that point whose mean Kane energy is 1 eV or more lies 0.11 eV higher.", "Some polarisation reaches 1 per μm at 5.63 eV, and at 5.93 eV all of them do, a spread of 0.29 eV. By axis, it is first reached at 5.93 eV along a, 5.63 eV along b and 5.87 eV along c.", "Up to 13 eV, the mean ε₂, smoothed by 0.1 eV, has a peak of 5.4 at 9.2 eV."]}, "run_times": {"this_property": ["HSE06 single point with band energies (24 atoms, 8 k-points, bands at 4 k-points): 24 s on 32 vCPUs (Intel Xeon).", "r²SCAN+rVV10 single point with independent-particle optics (24 atoms, 24 k-points, 209 bands, k·p interpolation between the k-points): 6.6 min on 4 vCPUs (Intel Xeon).", "r²SCAN+rVV10 single point with independent-particle optics (24 atoms, 24 k-points, 1 k-point for the optics, 70 empty bands): 96 s on 4 vCPUs (Intel Xeon).", "Together these used 45 vCPU-minutes."]}}